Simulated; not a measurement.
{"formula": "K4Ac3PuTe8", "space_group": "R-3m", "property": "Bader charges", "method": {"name": "r²SCAN+rVV10, with Bader's analysis of the density", "program": "our DFT code", "known_error": "In our tests on over 100 crystals, our DFT code's and VASP's mean charges of an element differed by 0.01 e in the median, and by about 0.3 e at most, in perchlorates, where our DFT code's match a calculation with all the electrons."}, "notes": ["A Bader charge is not an oxidation state: in a salt it's usually smaller, and in an alloy it also counts how the atoms share the space.", "Our own script averages the atoms' charges, and gives any maximum of the density on a bond between two like atoms of a non-metal or metalloid to those atoms.", "The values leave out spin–orbit coupling.", "The remaining notes are on the crystal's structure and ground state.", "A partly filled 5f shell has several states in r²SCAN, and a calculation can end in one that is up to 0.1 eV per atom above the lowest, with another gap and another ranking of the magnetic orders.", "With moments on an open 5f shell, the gap in r²SCAN+rVV10 was typically one to two thirds of HSE06's in our tests, both without spin–orbit coupling, which may narrow them.", "r²SCAN+rVV10 can choose the wrong magnetic order, or give one to a crystal that really has none."], "caution": "The crystal's structure or ground state is in some doubt; see the notes after the results.", "values": {"mean_charges_e": {"K": 0.8, "Ac": 1.92, "Pu": 1.66, "Te": -1.33}, "mean_basin_volumes_Å3": {"K": 22.8, "Ac": 27.6, "Pu": 24.3, "Te": 54.7}}, "structure": {"cell": {"a": 9.529, "c": 24.261}, "sites": [["K", "3a", 0, 0, 0], ["K", "9e", 0.5, 0, 0], ["Ac", "9d", 0.5, 0, 0.5], ["Pu", "3b", 0, 0, 0.5], ["Te", "6c", 0, 0, 0.2434], ["Te", "18h", 0.1608, 0.8392, 0.5741]], "relaxed_in": "r²SCAN+rVV10", "starting_structure": "a calculated one from the Alexandria database"}, "ground_state": {"method": "r²SCAN+rVV10", "program": "our DFT code", "energy_above_hull_meV_per_atom": 6, "magnetic_order": "ferromagnetic", "kind_of_order_is_decided_in_this_method": false}, "notes_on_the_results": {"notes": ["The remaining notes are on the crystal's structure and ground state.", "The ground state's moments on plutonium are the spins alone, without the orbital moments that spin–orbit coupling brings. The real moments on plutonium, and their order, may be quite different, or they may vanish.", "The magnetic order is undecided, since the lowest states are too close to rank with confidence. The spins lie 9.5 Å or more apart and hardly couple, so they would be paramagnetic at all but the lowest temperatures."]}, "run_times": {"this_property": ["Our DFT code, r²SCAN+rVV10 single point with Bader charges (16 atoms, 72 k-points, spin-polarised): 4.1 min on 16 vCPUs (Intel Xeon)."]}}